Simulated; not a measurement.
{"formula": "MnSbS2Br", "space_group": "C2/m", "property": "Bader charges", "method": {"name": "r²SCAN+rVV10, with Bader's analysis of the density", "program": "our DFT code", "known_error": "In our tests on over 100 crystals, our DFT code's and VASP's mean charges of an element differed by 0.01 e in the median, and by about 0.3 e at most, in perchlorates, where our DFT code's match a calculation with all the electrons."}, "notes": ["A Bader charge is not an oxidation state: in a salt it's usually smaller, and in an alloy it also counts how the atoms share the space.", "Our own script averages the atoms' charges, and gives any maximum of the density on a bond between two like atoms of a non-metal or metalloid to those atoms.", "The values leave out spin–orbit coupling.", "The remaining notes are on the crystal's structure and ground state.", "Without a U, the gap in r²SCAN+rVV10 of a compound with moments on an open d shell can be several times too narrow.", "r²SCAN+rVV10 can choose the wrong magnetic order, or give one to a crystal that really has none."], "values": {"mean_charges_e": {"Mn": 1.3, "Sb": 1.3, "S": -0.97, "Br": -0.66}, "mean_basin_volumes_Å3": {"Mn": 11.7, "Sb": 21.5, "S": 24.8, "Br": 31.3}}, "structure": {"cell": {"a": 12.559, "b": 3.84, "c": 9.47, "beta": 91.63}, "sites": [["Mn", "2a", 0, 0, 0], ["Mn", "2c", 0, 0, 0.5], ["Sb", "4i", 0.2908, 0, 0.1921], ["S", "4i", 0.0728, 0, 0.7571], ["S", "4i", 0.361, 0, 0.9489], ["Br", "4i", 0.3655, 0, 0.5672]], "relaxed_in": "r²SCAN+rVV10", "starting_structure": "a measured one from the Crystallography Open Database"}, "ground_state": {"method": "r²SCAN+rVV10", "program": "our DFT code", "energy_above_hull_meV_per_atom": 0, "magnetic_order": "antiferromagnetic"}, "run_times": {"this_property": ["Our DFT code, r²SCAN+rVV10 single point with Bader charges (20 atoms, 80 k-points, spin-polarised): 40 s on 16 vCPUs (AMD EPYC)."]}}